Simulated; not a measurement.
{"defect": "a dangling bond on Si, backed by two Si and one O", "passivant": "H", "place": "0.8 Å into the Si from interface 2, Si(001) under SiO₂", "stack": "SiO₂ on Si(001) (model 3)", "series": ["one dangling bond's passivants (at H111, a dangling bond on Si, backed by two Si and one O) in a stack of SiO₂ on Si(001) (model 3), by the passivant", "H on the dangling bonds in a stack of SiO₂ on Si(001) (model 3)", "H, at the dangling bond that H111 leaves in a stack of SiO₂ on Si(001) (model 3), and in stacks of the same bonding, by the stack's biaxial strain", "H, at the dangling bond that H111 leaves in a stack of SiO₂ on Si(001) (model 3), and in stacks of the same bonding, by the channel's share of Ge"], "model": "The clean cell has 208 atoms and is 10.9 × 10.9 Å in the plane. It repeats 18 Å of Si and 12 Å of amorphous SiO₂, with no vacuum. In the plane the Si has r²SCAN's lattice constant (a = 5.444 Å). The film is one small, fully bonded network of about 2.2 g/cm³, which stands in for the glass. The channel's atoms with one, two and three bonds to O number 2, 5 and 2 at interface 1, and 2, 5 and 0 at interface 2. The cell is one of 48 networks that were annealed by switching bonds under a model of springs, with six H atoms on chosen sorts of site. The learned potential PET-MAD relaxed the lowest, and r²SCAN chose among eight for a low energy, a clean gap, a small field in the channel and a usual density. The cell was aged until 47 anneals and pushes with PET-MAD proposed nothing that r²SCAN put 0.01 eV lower. r²SCAN then relaxed its atoms and its period. A real interface has many local structures, and this is only one. The disorder of so small a cell leaves a built-in field of about 0.5 V/nm in the film, in HSE06, which shifts its levels with depth.", "method": "Plane-wave PAW DFT in our DFT code, with waves that fade out about a cutoff of 510 eV and end at 561, the one k-point (¼, ¼, ¼) and 0.01 eV of Gaussian smearing. The meta-GGA r²SCAN and the screened hybrid HSE06 each relaxed all the atoms, at a fixed lattice. The learned potential PET-MAD, which knows no charge, relaxed 11 starts of the bare defect and 13 with the passivant, and proposed their forms. Rough neutral single points, and then the relaxed states' orbitals, suggested which charges could be stable with the Fermi level between about -1.6 and 2.7 eV on HSE06's scale below. No charge past ±4 was tried, nor past ±2 in a cell that differs from the clean one only by an O atom or an added H. r²SCAN relaxed the likeliest forms, and any that were built by rule, with the charge +1, 0 or −1 when bare and 0 with the passivant. In each charge that the passivated one held, it also relaxed any new form among the lowest two that another learned potential found from those forms and 32 or more distortions. HSE06 relaxed the lowest of them, and further starts. Each charge's lowest state was then solved again with a free spin and a search for lower electronic states. A charge counts only if it stays at the defect, and its periodic images are removed by this study's own solution of Komsa and Pasquarello's model for layered dielectrics. The single points are only of the charges that HSE06 holds. So small a cell can't show a shallow level. A layer's band edges are calculated apart, in the same functional on a k-mesh, and lined up by the potential at its inner atoms. They are the bulk material's, and lack a thin layer's confinement, though a monolayer's are those of the lone sheet. A crystal's have r²SCAN's shift from spin–orbit coupling, which nothing else has, and a glass's lie in the tails of its bands. No energy has vibrations or temperature.", "known_errors": "Against 10 measured activation energies of H₂'s reaction with dangling bonds and of the H's loss, with zero-point terms, HSE06 was 0.35 eV off on average (16% of their size). That missed our marks, but beat predicting no change between like cases. The others' mean misses were: HISS 0.36 eV (17%), r²SCAN 0.39 eV (18%). At the Si and Ge of a channel, its barriers counted from H₂ in the gas were on average 0.33 eV too low (21%), and its energies to free an H atom 0.48 eV too high (18%). Some of the measured barriers count from H₂ dissolved in the oxide, which could move that first error by 0.1 eV (6%) either way. Those are all in Si, SiGe, SiC or SiO₂, and no other material's, passivant's or step's energy was checked. r²SCAN's anharmonic X–H stretches were on average 2.6% from 12 measured ones, some of them on free surfaces. That failed our check, as it did no better between like cases than predicting no change. Against 10 measured levels of dangling bonds at Si and SiC under SiO₂, HSE06 was 0.58 eV off on average (28% of the gap). That failed our check, as it did no better between like cases than predicting no change. On Si its +1/0 levels were on average 0.31 eV too low (28%), and its 0/−1 levels 0.13 eV too high (12%). On SiC those of a C adatom over a second-layer C, which may not be the measured centre, were 2.01 eV too high (62%). Against 46 measured levels of main-group defects in bulk crystals, placed in the middle of such stacks' channels, HSE06 gave a value for 43, and was 0.13 eV off on average (7% of the gap). That missed our marks, but beat predicting no change between like cases. Against 24 measured levels of transition metals placed likewise, HSE06 was 0.18 eV off on average (13% of the gap). That passed our check. Against 9 measured levels in insulators, which are less surely assigned, HSE06 gave a value for 7, and was 0.54 eV off on average (8% of the insulator's calculated gap), mostly too low. That missed our marks, but beat predicting no change between like cases. Against 36 measured valence offsets at insulators, HSE06 was 0.73 eV off on average (36% of their size), mostly too low. That missed our marks, but beat predicting no change between like cases. HSE06's isotropic hyperfine couplings were a median of 22% from 9 measured ones. That missed our marks, but beat predicting no change between like cases. This stack's HSE06 barrier for holes from Si into amorphous SiO₂, as a mean over its interfaces, is 0.69 eV (15%) under the median of 4 laboratories' measurements. This stack's HSE06 barrier for electrons from the valence edge of Si into amorphous SiO₂, as a mean over its interfaces, is 0.55 eV (13%) under the median of 2 laboratories' measurements. A 4×4 k-mesh moved r²SCAN's formation energies of seven defects by up to 0.03 eV (about 1%) in a stack on Si that is 12 Å wide, and a Si vacancy's by 0.18 eV (about 5%) in one of 11 Å. The search for forms had one round unless the method says two, and it can miss a lower one, above all in a glass. After one round, a harder search put some charge over 0.1 eV lower in r²SCAN in 18 of 70 random defects, by 0.55 eV on average (19% of those formation energies) and up to 1.3. After two, a third round did so in 8 of 50 others, by 0.47 eV on average (23% of those formation energies) and up to 1.0. A state with fewer than two unpaired electrons had our DFT code's light search for lower electronic states, and its standard one lowered none of 180 such states. In 139 defects, VASP's r²SCAN levels on the same structures differed by 0.02 eV on average (0.8% of the first layer's HSE06 gap). In 73 cases drawn at random, a wider search from another seed found a passivated form over 0.1 eV lower in r²SCAN for 21, by up to 3.44 eV (74% of its binding energy). In 69 cases, VASP's r²SCAN binding energy on the same structures differed by 0.03 eV on average (0.5%).", "notes": ["The passivated site is the clean stack's own, which was built round this H.", "In each charge the search preferred forms in which the passivant stays as a cap on that atom. One with other bonds can be lower.", "The lone interstitial: In HSE06's charge +1 it brings the new bonds Si55–H209 and Si64–H209. In HSE06's charge −1 it brings the new bond Si64–H209.", "Bare: At a level outside the gap of Si, one of the two charges would in time give its carrier to those bands. It stays at the defect here, since this thin cell's gap is wider or its own atoms hold it.", "With the passivant: No other charge was run, as no form had an orbital at the defect that could take one in that range. This cell can't show a shallow level."], "conventions": "Edges, levels and orbitals count from each functional's own valence edge of Si, where that layer comes nearest to the bare defect, though a lone interstitial inside that layer counts from the edge at its own place. A built-in field makes that edge vary with depth, which moves any energy that changes the charge. A binding energy is what it takes to remove the passivant, and a reaction energy is negative where passivation gives energy off. An energy at an edge or at mid-gap has the Fermi level there in Si, and each defect in its lowest held charge. Atoms keep their numbers in the clean stack, added ones follow those, and z runs across the layers. Each near atom is at its periodic image nearest the defect, so a bond may cross the cell's edge. An IAO charge is an atom's charge in our DFT code's intrinsic atomic orbitals.", "band_edges_eV": {"HSE06": {"Si": {"valence": 0.0, "conduction": 1.13}, "amorphous SiO₂": {"valence": -4.15, "conduction": 3.33}}, "HISS": {"Si": {"valence": 0.0, "conduction": 1.41}, "amorphous SiO₂": {"valence": -4.64, "conduction": 3.9}}, "TASK": {"Si": {"valence": 0.0, "conduction": 1.0}, "amorphous SiO₂": {"valence": -3.91, "conduction": 4.59}}, "r²SCAN": {"Si": {"valence": 0.0, "conduction": 0.76}, "amorphous SiO₂": {"valence": -3.55, "conduction": 2.81}}, "G₀W₀ from HSE06, in the bulk crystal, on HSE06's scale, with no like correction to the defect's levels": {"known_error": "G₀W₀'s edges aren't shown to be better than the hybrids'. It has no vertex terms or vibrations, its gap of Si is 1.41 eV, or 26% over the 1.12 measured at room temperature, and a start from r²SCAN made seven crystals' gaps 6 to 15% narrower.", "Si": {"valence": -0.55, "conduction": 0.86}}}, "binding_energy_eV": {"against a free H atom": {"with both in charge 0": {"HSE06": 3.33, "HISS": 3.4, "r²SCAN": 3.37}, "at the valence edge": {"HSE06": 2.78, "HISS": 2.72, "r²SCAN": 3.09}, "at mid-gap": {"HSE06": 3.33, "HISS": 3.4, "r²SCAN": 3.37}, "at the conduction edge": {"HSE06": 3.33, "HISS": 3.4, "r²SCAN": 3.37}}, "against interstitial H, as found at one place 8.3 Å into the Si": {"at the valence edge, where HSE06 gives that the charge +1": {"HSE06": 1.4, "r²SCAN": 1.82}, "at mid-gap, where HSE06 gives that the charge +1": {"HSE06": 2.51, "r²SCAN": 2.48}, "at the conduction edge, where HSE06 gives that the charge −1": {"HSE06": 2.34, "r²SCAN": 2.43}}}, "reaction_energy_at_mid-gap_eV": {"exchanging atoms with H₂ molecules": {"HSE06": -1.07, "HISS": -1.14, "r²SCAN": -1.03}}, "effect on the gap of Si": {"bare, it has a deep level in the gap; with the passivant, it is neutral across the gap": ["HSE06", "HISS", "r²SCAN"]}, "lowest_held_charges_as_the_Fermi_level_rises_through_that_gap": {"bare": {"HSE06": ["+1", "0"], "HISS": ["+1", "0"], "TASK": ["+1", "0"], "r²SCAN": ["+1", "0"]}, "passivated": {"HSE06": ["0"], "HISS": ["0"], "r²SCAN": ["0"]}}, "charge_transition_levels_eV": {"bare": {"+1/0": {"HSE06": 0.55, "HISS": 0.68, "TASK": 0.33, "r²SCAN": 0.28}, "0/−1": {"HSE06": 1.3, "HISS": 1.72, "TASK": 1.26, "r²SCAN": 1.11}}, "passivated": "No deep level was found."}, "agreement_of_the_functionals": {"spread_of_the_binding_energy_at_mid-gap": "0.07 eV, or 2% of HSE06's binding energy", "all_give_the_reaction_with_the_elements_one_sign": true, "all_give_one_effect_on_the_gap": true}, "bare_at_mid-gap_in_HSE06": [{"charge": "0", "net_spin_moment_mu_B": 1, "atoms": [{"atom": "Si1", "bonds_angstrom": {"O154": 1.635, "Si10": 2.324, "Si9": 2.329}, "bond_angles_degrees": [109.3, 110.8, 116.5], "iao_charge": 0.55, "iao_charge_in_the_clean_stack": 0.7}], "largest_move_of_a_host_atom_angstrom": {"within 5 Å": 0.39, "beyond": 0.07}, "hirshfeld_spins": {"Si1": 0.53}, "hyperfine_couplings_MHz": [{"atom": "Si1", "isotope": "Si-29", "isotropic": -477.7, "principal_values": [-608.5, -414.6, -410.0]}, {"atom": "Si22", "isotope": "Si-29", "isotropic": -42.5, "principal_values": [-52.3, -38.3, -36.8]}, {"atom": "O187", "isotope": "O-17", "isotropic": -43.5, "principal_values": [-51.9, -39.4, -39.3]}, {"atom": "Si9", "isotope": "Si-29", "isotropic": -33.2, "principal_values": [-43.6, -29.5, -26.6]}], "localised_orbitals": [{"eV": 0.18, "spin": "up", "filling": 1.0, "share_on_the_near_atoms": 0.82, "largest_shares": {"Si1": 0.42, "Si9": 0.08, "Si10": 0.07, "O154": 0.06}}], "included_correction_for_periodic_images_eV": 0.0}], "passivated_in_HSE06": [{"charge": "0", "net_spin_moment_mu_B": 0, "atoms": [{"atom": "Si1", "bonds_angstrom": {"H111": 1.463, "O154": 1.638, "Si9": 2.335, "Si10": 2.349}, "bond_angles_degrees": [104.3, 105.9, 106.0, 108.6, 115.5, 116.9], "iao_charge": 0.7, "iao_charge_in_the_clean_stack": 0.7}, {"atom": "H111", "bonds_angstrom": {"Si1": 1.463}, "iao_charge": -0.11, "iao_charge_in_the_clean_stack": -0.11}], "distances_across_the_defect_angstrom": {"Si1–H111": 1.46}, "largest_move_of_a_host_atom_angstrom": {"within 5 Å": 0.0, "beyond": 0.0}, "included_correction_for_periodic_images_eV": 0.0, "near_atoms_angstrom": {"H111": [0.28, 0.47, -0.49], "Si1": [-0.28, -0.47, 0.49], "O154": [-1.14, -1.56, -0.38], "Si9": [-1.52, 0.86, 1.94], "O187": [2.3, 1.22, -0.65], "Si10": [1.26, -1.73, 1.75], "O178": [1.03, 0.71, -2.92], "Si129": [-1.97, -2.04, -1.68], "O156": [-2.09, 2.54, -0.62], "Si133": [2.47, 0.91, -2.23], "O189": [-2.65, -0.73, -2.39], "Si6": [-3.03, 2.03, 0.61], "Si2": [2.84, 2.37, 0.4], "O207": [-0.48, 2.86, -2.64], "Si142": [-0.07, 1.65, -3.63], "O202": [3.27, -0.47, -2.49], "Si139": [-1.53, 3.61, -1.68], "Si22": [-2.82, -0.48, 3.29], "Si19": [-0.11, -3.08, 3.12]}}], "hydrogen's_vibrations_in_r²SCAN": {"charge": "0", "stretches_with_only_that_bond's_atoms_moving_per_cm": [{"bond": "Si1–H111", "length_angstrom": 1.465, "with_H": {"harmonic": 2341, "anharmonic_fundamental": 2284}, "with_D": {"harmonic": 1684, "anharmonic_fundamental": 1654}}], "harmonic_modes_of_its_H_with_all_other_atoms_held_per_cm": [651, 780, 2309], "their_zero_point_energy_eV": {"H": 0.232, "D": 0.164}}, "run_times": ["r²SCAN relaxation in our DFT code, 43 runs (207 to 209 atoms): 37 to 818 s each on 16 vCPUs (AMD EPYC, Intel Xeon).", "search of the defect's forms with the learned potential PET-MAD, 4 runs (207 to 209 atoms): 125 to 283 s each on 16 vCPUs (AMD EPYC, Intel Xeon).", "r²SCAN single point with a search for lower states in our DFT code, 8 runs (207 to 209 atoms): 67 to 288 s each on 16 vCPUs (AMD EPYC, Intel Xeon).", "r²SCAN rough single points on the proposed forms in our DFT code, 9 runs (207 to 209 atoms): 14 to 121 s each on 16 vCPUs (AMD EPYC, Intel Xeon).", "HSE06 relaxation in our DFT code, 5 runs (207 to 208 atoms): 13 to 28 s each on one H200.", "HSE06 single point with a search for lower states in our DFT code, 5 runs (207 to 208 atoms): 27 to 30 s each on one H200.", "HSE06 relaxation in our DFT code (207 atoms): 21 s on one H100.", "HISS single point with a search for lower states in our DFT code, 5 runs (207 to 208 atoms): 39 to 51 s each on one H200.", "TASK single point with a search for lower states in our DFT code, 4 runs (207 to 208 atoms): 68 to 100 s each on 16 vCPUs (AMD EPYC).", "relaxations with a learned potential, and not DFT, 7 runs (208 to 209 atoms): 4 to 12 s each on one shared H100.", "r²SCAN displacements of hydrogen in our DFT code (208 atoms): 193 s on 16 vCPUs (AMD EPYC).", "HSE06 relaxation in our DFT code, 4 runs (209 atoms): 317 to 896 s each on 16 vCPUs (Intel Xeon, Intel Xeon 6975P-C, Intel Xeon Platinum 8488C).", "HSE06 single point with a search for lower states in our DFT code, 3 runs (209 atoms): 700 to 925 s each on 16 vCPUs (AMD EPYC)."]}